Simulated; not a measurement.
{"formula": "Sc4Sb2N", "space_group": "I4/mmm", "property": "electric field gradients and quadrupole couplings", "method": {"name": "r²SCAN", "program": "dft", "known_error": "In our tests on 74 crystals, none a known magnet or with a U, 83 quadrupole couplings lay typically 10% from the measured ones, but small ones can be far off, and in four salts with nearly degenerate d orbitals Fe's Mössbauer splittings were mostly 1.6 to 3 times too large."}, "notes": ["The gradients are for atoms at rest. Vzz is the tensor's principal value of largest size. A coupling is the size of eQVzz/h, for the isotope's tabulated quadrupole moment Q (Stone, IAEA, INDC(NDS)-0833, 2021). A site's number counts its element's sites in the structure's order.", "Spin–orbit coupling is left out, which can move the gradients at and beside Sb. In our tests it moved some heavy elements' by next to nothing, and Bi's in Bi₂Se₃ by over half.", "The gradients are those of the magnetic state, whose order, uneven filling of the orbitals or slight distortion can give a site a gradient or an asymmetry that the structure's symmetry forbids. Where it makes a site's atoms differ, the largest is given. An NQR line leaves out the hyperfine field of that order, which would split it."], "caution": "Some of these results are doubtful; see the notes after them.", "values": {"sites": {"Sc1": {"Vzz_1e21_V_per_m2": -9.38, "asymmetry": 0.24, "isotope": "45Sc", "quadrupole_coupling_size_MHz": 49.9, "highest_NQR_line_MHz": 10.6}, "Sc2": {"Vzz_1e21_V_per_m2": -3.79, "asymmetry": 0.0, "isotope": "45Sc", "quadrupole_coupling_size_MHz": 20.1, "highest_NQR_line_MHz": 4.32}, "Sb": {"Vzz_1e21_V_per_m2": -3.02, "asymmetry": 0.0, "Vzz_axis": "along c (towards a neighbouring Sc)", "isotope": "121Sb", "quadrupole_coupling_size_MHz": 39.7, "highest_NQR_line_MHz": 11.9}, "N": {"Vzz_1e21_V_per_m2": 2.65, "asymmetry": 0.0, "isotope": "14N", "quadrupole_coupling_size_MHz": 1.31, "highest_NQR_line_MHz": 0.984}}}, "structure": {"cell": {"a": 4.334, "c": 14.985}, "sites": [["Sc", "4c", 0, 0.5, 0], ["Sc", "4e", 0, 0, 0.157], ["Sb", "4e", 0, 0, 0.3546], ["N", "2a", 0, 0, 0]], "relaxed_in": "r²SCAN", "starting_structure": "a calculated one from the Alexandria database"}, "ground_state": {"method": "r²SCAN", "program": "dft", "energy_above_hull_meV_per_atom": 55, "magnetic_order": "ferromagnetic", "kind_of_order_is_decided_in_this_method": false}, "notes_on_the_results": {"notes": ["By Löwdin's projections, Sb's p orbital along the axis of Vzz holds 1.38 electrons, and the two across it 1.36 each on average. These counts move charge from anions to cations, so they compare only between sites with like neighbours, and to about 0.03 electron. In our tests an imbalance of under 0.2 electron followed the gradient poorly.", "At Sc1, Sc2 and N, a coarser mesh of k-points may change the gradient by up to a quarter, or by 0.04 × 10²¹ V/m² where it is small.", "The remaining notes are on the crystal's structure and ground state.", "The magnetic order is undecided, since the lowest states are too close to rank with confidence. DFT often gives a metal weak moments that the real one lacks, so this one's may not be real."]}, "run_times": {"this_property": ["r²SCAN single point with electric field gradients, 2 runs (7 atoms, spin-polarised): 27 s (1,728 k-points) and 41 s (3,087 k-points) on 16 vCPUs (AMD EPYC).", "r²SCAN single point (7 atoms, 800 k-points, spin-polarised): 58 s on 4 vCPUs (AMD EPYC).", "Together these used 22 vCPU-minutes."]}}